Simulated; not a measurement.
{"formula": "NaSr2GaP3", "space_group": "C2/m", "property": "spin–orbit splittings at the band edges", "method": {"name": "r²SCAN with spin–orbit coupling", "program": "dft", "known_error": "In our tests on 11 semiconductors with no atom heavier than tellurium, r²SCAN's split-off energies were typically 5% under the measured ones (in Carrier and Wei, arXiv:cond-mat/0403409), while its gaps are usually too narrow, and its spin splittings have had only one test against measurement (Sakano et al., arXiv:1205.3005)."}, "notes": ["The bands, and so the gap, were made self-consistent with spin–orbit coupling, with no atom moved.", "The crystal has an inversion, which with time reversal keeps every level twofold, so no band's spins are split.", "Coordinates of k are in the reciprocal axes of the conventional cell."], "values": {"r²SCAN_gap_without_the_coupling_eV": 0.52, "r²SCAN_gap_with_the_coupling_eV": 0.52, "valence_top_at": "zone-boundary point k = (1, 0, 0)", "conduction_bottom_at": "zone-boundary point k = (1, 0, 0)", "valence_spin_splitting_meV": 0, "valence_spin_splitting_coefficient_α_eV_Å": 0, "conduction_spin_splitting_meV": 0, "conduction_spin_splitting_coefficient_α_eV_Å": 0}, "structure": {"cell": {"a": 13.446, "b": 9.036, "c": 11.537, "beta": 106.38}, "sites": [["Na", "4g", 0, 0.206, 0], ["Na", "4i", 0.1464, 0, 0.2301], ["Sr", "4e", 0.25, 0.25, 0], ["Sr", "4f", 0.25, 0.25, 0.5], ["Sr", "8j", 0.029, 0.2765, 0.6857], ["Ga", "4i", 0.1932, 0, 0.7305], ["Ga", "4i", 0.4086, 0, 0.8803], ["P", "4i", 0.0856, 0, 0.5094], ["P", "4i", 0.0879, 0, 0.8646], ["P", "4i", 0.4102, 0, 0.0944], ["P", "4i", 0.4128, 0, 0.487], ["P", "8j", 0.185, 0.2958, 0.2297]], "relaxed_in": "r²SCAN", "starting_structure": "a guess, made by putting other elements into another crystal's structure, and relaxing or resizing it with learned potentials"}, "ground_state": {"method": "r²SCAN", "program": "dft", "energy_above_hull_meV_per_atom": 0, "magnetic_order": "none"}, "notes_on_the_results": {"notes": ["Without the coupling, neither edge is a threefold level that lies clear of the other bands, so no split-off energy is given.", "The remaining notes are on the crystal's structure and ground state.", "At its size, the gap in r²SCAN is typically 20 to 40% too narrow, by our tests, and can be under half the real one."]}, "run_times": {"this_property": ["r²SCAN+SOC single point with band energies (28 atoms, 24 k-points, with a search for the band edges over many further k-points): 36 s on 16 vCPUs (Intel Xeon)."]}}